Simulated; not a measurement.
{"formula": "KCeGeSe4", "space_group": "P2_1", "property": "a calculation that gave no result", "of": {"calculation": "a core-hole calculation", "settings": {"element": "K", "functional": "hse06"}}, "method": {"name": "a core-hole calculation in HSE06, for the crystal as relaxed in r²SCAN+rVV10", "program": "dft"}, "notes": ["The remaining notes are on the crystal's structure and ground state.", "r²SCAN leaves the 4f electron of trivalent Ce at the Fermi level, which can make an insulator a metal. A partly filled 4f shell has several states in r²SCAN, and a calculation can end in one that is up to 0.1 eV per atom above the lowest.", "r²SCAN+rVV10 can choose the wrong magnetic order, or give one to a crystal that really has none."], "caution": "The crystal's structure or ground state is in some doubt; see the notes after the results.", "structure": {"cell": {"a": 6.866, "b": 7.031, "c": 8.885, "beta": 107.93}, "sites": [["K", "2a", 0.2461, 0, 0.4381], ["Ce", "2a", 0.2659, 0.0106, 0.9431], ["Ge", "2a", 0.2838, 0.4752, 0.1841], ["Se", "2a", 0.0779, 0.4228, 0.9208], ["Se", "2a", 0.0865, 0.4723, 0.3549], ["Se", "2a", 0.4678, 0.732, 0.7656], ["Se", "2a", 0.4886, 0.75, 0.22]], "relaxed_in": "r²SCAN+rVV10", "starting_structure": "a calculated one from the Materials Project"}, "ground_state": {"method": "r²SCAN+rVV10", "program": "dft", "energy_above_hull_meV_per_atom": 0, "magnetic_order": "ferromagnetic", "kind_of_order_is_decided_in_this_method": false}, "notes_on_the_results": {"notes": ["The electrons did not reach self-consistency.", "The remaining notes are on the crystal's structure and ground state.", "The magnetic order is undecided, since the lowest states are too close to rank with confidence.", "Beside the open 4f shell of trivalent Ce, the gap in r²SCAN+rVV10 usually opens at the 4f levels, and one of this size was typically a third of HSE06's in our tests."]}, "run_times": {"this_calculation": ["HSE06 single point, with its SCF unconverged, 2 runs (14 atoms, 36 k-points, spin-polarised): 3.0 to 4.9 min each on 16 vCPUs (AMD EPYC)."]}}